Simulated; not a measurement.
{"step": "CH3CH2CH3* → CH3CH2CH2* + H*", "face": "Ru(0001)", "about": "Part of a network of reactions for the thermal atomic layer deposition of Ru on itself. The slab was cut from the crystal at rev-vdW-DF2's lattice (a = 2.711, c = 4.276 Å), and is 6.4 Å thick, with its lowest 50% of atoms held. In rev-vdW-DF2's tests of this slab with Cl, CO and an adatom, a finer k-mesh than the energies' moved an energy of adsorption by up to 0.01 eV (0.5%), a wider cell (where the site was the same) by 0.01 eV (0.6%), and more held layers by 0.07 eV (3.3%), where the percentages are of those energies' mean size.", "method": "Plane-wave PAW DFT in our DFT code. rev-vdW-DF2 made the structures and vibrations, from starts that learned potentials proposed, and r²SCAN+rVV10, optB88-vdW and RPBE are single points on those structures. optB88-vdW is close kin to rev-vdW-DF2, so their agreement shows little, and RPBE has no dispersion, so it binds large fragments too weakly. A star marks what is adsorbed. Each fragment is alone in its cell on a clean face, where a film that grows is crowded and rough. Energies are electronic, with no zero-point energy unless they say so. The slab is Ru64, with its lowest 32 atoms held, in a cell of 1.02 nm² by 25 Å, with a dipole correction. Its k-mesh is 2×2 shifted for structures and 3×3 shifted for energies, which are extrapolated from a Gaussian smearing of 0.2 eV. Each energy had a search for lower electronic states. rev-vdW-DF2's also tested for a magnet, and the other methods have spin only where it found one. Wavenumbers are with the slab held still, so by the reduced mass the stretch of a bond to one of its atoms is too low, by up to about half where that atom is much the lighter. Reactants and products are each at their lowest found, and apart, from runs that aren't among those timed here. Free molecules and solids were relaxed in rev-vdW-DF2 too, in cells and meshes of their own, and each method has one cutoff for them and the slab. Atoms count as bonded within 1.22 times the sum of their covalent radii plus 0.1 Å, and hollows of different stacking aren't told apart.", "search": "The learned potential PET-MAD began 18 scans and 40 guesses with the bonds half made, and refined the lowest, which it also tried at 24 other places. Another learned potential climbed from 32 copies of the lowest tops. DFT tried 4 of the lowest paths, and a lower one may exist. Moves between sites and conformers are taken to be faster than the step. One calculator jumped between all these structures, which is the likely cause of any warning on its trajectory's energy.", "known_errors": ["Against 15 barriers of small molecules on Ru, Rh, Ir and NiAl, derived from measurements (three are those of functionals that match molecular beams, one of them RPBE), the mean absolute error was 0.41 eV (46% of the mean size) in rev-vdW-DF2, 0.50 (55%) in r²SCAN+rVV10, 0.35 (39%) in optB88-vdW and 0.16 (18%) in RPBE. On average rev-vdW-DF2 put the 7 from the gas 0.56 eV (77%) too low, the 5 splittings on the surface 0.29 eV (31%) too low and the 3 recombinations 0.28 eV (22%) too high. In rev-vdW-DF2, 29 differences between them of over 0.2 eV (0.87 on average) were 58% off, and 86% had the right sign. So rev-vdW-DF2 missed our pass mark (0.2 eV and 25%, with differences under 50% off and 85% right in sign). RPBE met it. Trends between faces are barely tested. No measured case had a halogen, a precursor or a large ligand, or was on Mo or a silicide.", "A random 162 steps were searched again on PET-MAD alone, about three times as hard and from another seed. In rev-vdW-DF2 its top was over 0.1 eV lower (about 14% of a typical barrier) in 24, and that much higher in 11. Only 10 of the lower ones were converged saddles that lead to the products, and those were at most 0.5 eV lower.", "As a test of the program alone, VASP made r²SCAN+rVV10 single points on the same structures for 1099 steps of smaller fragments without spin. Its barriers differed from our DFT code's by a mean 0.004 eV (0.6% of their mean size), and by at most 0.03."], "outcome": "The top is a saddle that was converged on DFT's forces, with a negative curvature along its mode. DFT relaxations from its two sides gave the structures before and after it. Those could stop at 0.05 eV/Å, so either may be a shelf and no true minimum.", "top_above_the_reactants_eV": {"rev-vdW-DF2": 0.65, "r²SCAN+rVV10": 0.62, "optB88-vdW": 0.76, "RPBE": 0.97, "range": "0.35 eV, 47% of their mean size (0.14 eV without RPBE)"}, "top_above_the_free_molecule_eV": {"rev-vdW-DF2": 0.24, "r²SCAN+rVV10": 0.09, "optB88-vdW": 0.29, "RPBE": 1.25, "range": "1.16 eV, 248% of their mean size (0.20 eV without RPBE)", "signs": "agree"}, "reaction_energy_eV": {"rev-vdW-DF2": -0.27, "r²SCAN+rVV10": -0.4, "optB88-vdW": -0.03, "RPBE": 0.25, "range": "0.65 eV, 274% of their mean size (0.37 eV without RPBE)", "signs": "differ, but only by RPBE's"}, "rates": {"about": "By transition-state theory, at kT/h over the highest in free energy of the top and the two sides, with no tunnelling, diffusion or count of equivalent paths. Where two fragments meet, a constant is per site, and is to be multiplied by both coverages. The adsorbate's atoms vibrate harmonically on a rigid slab, with imaginary modes and those under 50 cm⁻¹ raised to that, which understates the entropy of what is loosely bound.", "°C": [200, 300, 400], "forward": {"rev-vdW-DF2_zero_point_change_to_the_top_eV": -0.17, "rev-vdW-DF2_prefactor_over_the_top_at_300_°C_per_s": "1.2e+12", "log10_rate_constant_per_s": {"rev-vdW-DF2": [6.9, 7.9, 8.5], "r²SCAN+rVV10": [7.2, 8.1, 8.7], "optB88-vdW": [5.7, 6.8, 7.7], "RPBE": [3.5, 5.0, 6.1], "range": [3.7, 3.1, 2.6], "range_without_RPBE": [1.5, 1.3, 1.0]}}, "backward": {"rev-vdW-DF2_zero_point_change_to_the_top_eV": 0.02, "rev-vdW-DF2_prefactor_over_the_top_at_300_°C_per_s": "6.8e+13", "log10_rate_constant_per_s": {"rev-vdW-DF2": [3.8, 5.6, 6.9], "r²SCAN+rVV10": [2.6, 4.6, 6.1], "optB88-vdW": [5.1, 6.7, 7.8], "RPBE": [5.8, 7.3, 8.3], "range": [3.2, 2.7, 2.2], "range_without_RPBE": [2.5, 2.1, 1.7]}}, "from_the_gas": {"about": "Of an ideal gas that is trapped at every collision, and then either leaves or takes this step, on 15 sites a nm².", "collisions_per_site_and_s_at_10_Pa": [12000.0, 11000.0, 10000.0], "log10_chance_per_collision": {"rev-vdW-DF2": [-4.1, -3.8, -3.6], "r²SCAN+rVV10": [-2.5, -2.5, -2.5], "optB88-vdW": [-4.6, -4.3, -3.9], "RPBE": [-14.9, -12.7, -11.1], "range": [12.4, 10.2, 8.6], "range_without_RPBE": [2.1, 1.8, 1.4]}}}, "in_rev-vdW-DF2": {"apart": {"CH3CH2CH3*": "no bond to the slab", "CH3CH2CH2*": "C to 3 Ru; C to 1 Ru; H to 1 Ru", "H*": "H to 3 Ru"}, "along_the_path": {"before": {"eV_against_the_top_on_the_structures_mesh": -0.66, "parting_C8–H9_Å": 1.11, "bonded": "no bond to the slab"}, "top": {"eV_against_the_top_on_the_structures_mesh": 0.0, "parting_C8–H9_Å": 1.6, "bonded": "C to 1 Ru; H to 1 Ru"}, "after": {"eV_against_the_top_on_the_structures_mesh": -0.78, "parting_C8–H9_Å": 2.85, "bonded": "H to 1 Ru (×2); C to 2 Ru; H to 3 Ru"}}, "at_the_top": {"bonds_to_the_slab_Å": {"C8–Ru(s)": [2.3], "H9–Ru(s)": [1.69]}, "own_bonds_Å": {"C1–C5": 1.52, "C5–C8": 1.52}, "bader_charge_e": -0.14, "bader_charges_e": {"C1": 0.02, "C5": 0.06, "C8": -0.16}, "work_function_eV": {"clean": 5.3, "with_it": 4.62}, "d_band_centre_of_the_bonded_atoms_when_clean_eV": -1.46, "largest_move_of_a_slab_atom_Å": 0.08, "wavenumbers_cm-1": "938i 37 72 77 111 161 244 311 358 431 671 751 864 933 984 1051 1104 1154 1217 1295 1354 1372 1386 1398 1425 1722 2732 2743 2896 2917 2961 2973 3017", "structure_Å": "C1 0.00 0.00 3.24; H2 0.94 -0.29 3.73; H3 -0.04 -0.57 2.28; H4 -0.84 -0.36 3.85; C5 -0.09 1.50 3.01; H6 0.04 2.03 3.97; H7 0.78 1.83 2.39; C8 -1.39 1.97 2.37; H9 -1.76 0.80 1.34; H10 -2.26 1.61 2.93; H11 -1.45 3.07 2.34; Ru(s) -1.49 1.90 0.08"}}, "notes": ["In RPBE the reactant lies above the free molecule at this structure, so that method's rates here mean little.", "No barrier was sought between the gas and its adsorbed state."], "run_times": ["a search for a fragment's poses with the learned potential PET-MAD (75 atoms): 158 s on 16 vCPUs (AMD EPYC).", "a search for a step's saddles with the learned potential PET-MAD (75 atoms): 834 s on 16 vCPUs (Intel Xeon).", "rev-vdW-DF2 search for a saddle and its ends in our DFT code, with the learned potential PET-MAD choosing the steps, 2 runs (75 atoms): 394 to 774 s each on 16 vCPUs (AMD EPYC).", "rev-vdW-DF2 relaxation of a slab in our DFT code (64 atoms): 29 s on 16 vCPUs (AMD EPYC).", "rev-vdW-DF2 single point on a slab in our DFT code, with a search for lower electronic states, 3 runs (64 to 75 atoms): 18 to 319 s each on 16 vCPUs (AMD EPYC).", "r²SCAN+rVV10 single point on a slab in our DFT code, with a search for lower electronic states, 2 runs (64 to 75 atoms): 115 to 186 s each on 16 vCPUs (AMD EPYC).", "optB88-vdW single point on a slab in our DFT code, with a search for lower electronic states, 2 runs (64 to 75 atoms): 35 to 58 s each on 16 vCPUs (AMD EPYC).", "RPBE single point on a slab in our DFT code, with a search for lower electronic states, 2 runs (64 to 75 atoms): 31 to 48 s each on 16 vCPUs (AMD EPYC).", "searches for saddles and their ends with a learned potential, and not DFT (75 atoms): 18 s on one shared H100.", "rev-vdW-DF2 force constants of an adsorbate by finite differences in our DFT code, 2 runs (75 atoms): 368 to 557 s each on 16 vCPUs (AMD EPYC)."]}